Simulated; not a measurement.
{"formula": "ScMn2Si2", "space_group": "I4/mmm", "property": "plasma frequency and Fermi velocity", "method": {"name": "r²SCAN", "program": "The DFT code and BoltzTraP2 26.3.1", "known_error": "In our tests on 28 metals, its plasma frequencies missed the measured ones by 13% in the median and were mostly too high, most of all in the magnets Fe and FeSn, at 1.7 and 2.6 times the measured."}, "notes": ["BoltzTraP2 interpolated the bands from 355 irreducible k-points. The sums over the Fermi surface are at 300 K, without spin–orbit coupling. The plasma frequency is Drude's, unscreened. All electrons are taken to have one mean free path λ, which isn't calculated. Correlations that make electrons heavier are left out.", "These are the figures of the magnetic order that is given, and can change much with that order.", "The remaining notes are on the crystal's structure and ground state.", "r²SCAN can give a metal moments that are too large, or that the real one lacks, and can choose the wrong order."], "values": {"plasma_frequency_eV": 3.5, "rms_fermi_velocity_1e5_m_per_s": 4.22, "resistivity_times_mean_free_path_1e-16_ohm_m2": 17.3, "lowest_plasma_frequency_eV": 3.34, "highest_plasma_frequency_eV": 3.8, "resistivity_times_mean_free_path_along_best_axis_1e-16_ohm_m2": 15.4, "resistivity_times_mean_free_path_along_worst_axis_1e-16_ohm_m2": 18.4}, "structure": {"cell": {"a": 3.761, "c": 10.376}, "sites": [["Sc", "2a", 0, 0, 0], ["Mn", "4d", 0, 0.5, 0.25], ["Si", "4e", 0, 0, 0.387]], "relaxed_in": "r²SCAN", "starting_structure": "a calculated one from the Open Quantum Materials Database"}, "ground_state": {"method": "r²SCAN", "program": "dft", "energy_above_hull_meV_per_atom": 0, "magnetic_order": "antiferromagnetic"}, "notes_on_the_results": {"notes": ["The plasma frequency is 3.34 eV in the ab plane and 3.80 along c, with a root mean square of 3.50. On their own k-mesh, these sums have 0.39 states per eV and atom at the Fermi level.", "The resistivity times λ is 18.4 × 10⁻¹⁶ Ω m² in the ab plane and 15.4 along c, with a harmonic mean of 17.3."]}, "run_times": {"this_property": ["r²SCAN single point with band energies, 5 runs (10 atoms, 588 k-points, spin-polarised): from 11 s (bands at 60 k-points) to 25 s (bands at 320 k-points) on 16 vCPUs (AMD EPYC), summing to 95 s.", "BoltzTraP2, band interpolation and Boltzmann transport, 3 runs (10 atoms): from 5 s (10 bands, 60 irreducible k-points) to 7 s (12 bands, 355 irreducible k-points) on 4 vCPUs (AMD EPYC), summing to 18 s.", "Together these used 27 vCPU-minutes."]}}